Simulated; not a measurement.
{"formula": "Cs2SiO2(OH)2", "space_group": "P-1", "property": "refractive index and optical absorption", "method": {"name": "r²SCAN by independent particles, moved to HSE06's gap, without excitons, local fields, phonons or spin–orbit coupling", "program": "dft", "known_error": "In our tests on 54 crystals with direct gaps over 1.2 eV, it missed the refractive index measured below the gap by 3% on average, while Abbe numbers were about a quarter too high, and absorption near the edge was often only half the measured."}, "notes": ["The remaining notes are on the crystal's structure and ground state.", "The gap in r²SCAN is typically 20 to 30% too narrow, by our tests."], "structure": {"cell": {"a": 6.323, "b": 6.294, "c": 8.463, "alpha": 75.02, "beta": 70.38, "gamma": 80.32}, "sites": [["Cs", "2i", 0.173, 0.1957, 0.3177], ["Cs", "2i", 0.2178, 0.7738, 0.0388], ["H", "2i", 0.2362, 0.4787, 0.526], ["H", "2i", 0.3879, 0.7174, 0.5722], ["Si", "2i", 0.3805, 0.3845, 0.7334], ["O", "2i", 0.1954, 0.3636, 0.6337], ["O", "2i", 0.288, 0.288, 0.9348], ["O", "2i", 0.3694, 0.7083, 0.367], ["O", "2i", 0.3748, 0.6644, 0.6957]], "relaxed_in": "r²SCAN", "starting_structure": "a calculated one from the Materials Project"}, "values": {"refractive_index_at_long_wavelengths": 1.6, "electronic_permittivity": 2.56, "refractive_index_at_589_nm": 1.62, "refractive_index_at_589_nm_by_polarisation": {"at 45° from a": 1.6, "at 38° from b": 1.61, "at 34° from c": 1.64}, "birefringence_at_long_wavelengths": 0.032, "birefringence_at_589_nm": 0.033, "abbe_number": 60, "onset_of_direct_absorption_at_1_per_μm_eV": 6.39, "onset_above_band_gap_eV": 0.81, "onset_of_direct_absorption_at_10_per_μm_eV": 7.06, "direct_absorption_at_589_nm_per_μm": 0, "efficiency_of_an_ideal_solar_cell_0.5_μm_thick_by_direct_absorption_percent": 0.0}, "ground_state": {"method": "r²SCAN", "program": "dft", "energy_above_hull_meV_per_atom": 47, "magnetic_order": "none"}, "notes_on_the_results": {"notes": ["Every transition is moved up by 0.94 eV, which makes the least direct gap 5.64 eV, as in HSE06. The band gap in HSE06 is 5.58 eV, and without phonons nothing is absorbed between the two.", "The transition across r²SCAN's least direct gap, at Γ, is forbidden or nearly so: its Kane energy 2|p|²/m is under 0.01 eV. The first transition at that point whose mean Kane energy is 1 eV or more lies 0.88 eV higher.", "Direct absorption that is under 1 per μm, but can still matter in a thick piece, begins at the least direct gap of 5.64 eV.", "Some polarisation reaches 1 per μm at 5.94 eV, and at 6.54 eV all of them do, a spread of 0.60 eV. The first polarisation lies at 44° from c and the last at 41° from b, 77° apart.", "Up to 13 eV, the mean ε₂, smoothed by 0.1 eV, has peaks of 1.8 at 8.3 eV and 1.8 at 9.2 eV.", "The onsets share the error of HSE06's gap. In our tests on crystals other than halides to which it gave 4 to 6 eV, HSE06 missed 14 measured band gaps by 0.4 eV on average, nearly always too narrow, and 28 edges of absorption by as much, either way."]}, "run_times": {"this_property": ["HSE06 single point with band energies (18 atoms, 18 k-points, bands at 6 k-points): 11 s on 16 vCPUs (AMD EPYC).", "r²SCAN single point with independent-particle optics (18 atoms, 60 k-points, 110 bands, k·p interpolation between the k-points): 35 s on 16 vCPUs (Intel Xeon).", "r²SCAN single point with independent-particle optics (18 atoms, 60 k-points, 1 k-point for the optics, 38 empty bands): 14 s on 16 vCPUs (Intel Xeon).", "Together these used 16 vCPU-minutes."]}}